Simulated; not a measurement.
{"title": "GeH₄(g) → GeH₃* + H*, at two neighbouring top atoms (bare Si and bare Si) on otherwise H-covered Si(111)", "sort": "dissociative adsorption", "process": "epitaxy on Si from the vapour, or its doping, pretreatment or contamination", "equation": "GeH₄(g) → GeH₃* + H*", "surface": "H-covered Si(111): unreconstructed. Each dangling bond bears H, except at the reacting site. The site is two neighbouring top atoms (Si and Si), which are bare. What it costs to uncover a site isn't counted. In the equation, * marks a group on the surface.", "molecules": ["germane"], "series": [{"series": "dissociative adsorption, as the face changes (reaction: GeH₄(g) → GeH₃* + H*; crystal: Si; cover of the other sites: H)", "what_changes": "the face", "here": "(111), at two neighbouring top atoms (bare Si and bare Si)"}, {"series": "dissociative adsorption, as the reaction changes (crystal: Si; face: (111); cover of the other sites: H; at two neighbouring top atoms (bare Si and bare Si))", "what_changes": "the reaction", "here": "GeH₄(g) → GeH₃* + H*"}], "method": {"slab": "The slab has 8 atomic layers, and was built at the bulk's r²SCAN+rVV10 lattice constants. Its lowest two layers are held, as is the underside's ending of H. The top's reconstruction and cover were chosen, and weren't tested against others. For this record DFT relaxed all but the 27 held atoms of the slab's 88 (Si₇₂H₁₆), in a periodic cell of 11.53 by 11.53 Å at 120° (1.15 nm²) that is 30 Å high.", "dft": "Plane-wave PAW DFT in our DFT code, with a cutoff of 510 eV (around which the plane waves fade out), a 2×2 mesh of k-points shifted from Γ by 0.5 and 0.5 of a step, Gaussian smearing of 0.02 eV and a dipole correction. Each gas is one molecule in a box, at the same cutoff. Structures were converged on r²SCAN+rVV10's own forces, to 0.03 eV/Å unless a doubt says otherwise, by our optimiser, in which a learned potential only chooses the next point. Each energy is then a single point with a search for lower electronic states, magnetic ones included. The values in HSE06-D3(BJ), rev-vdW-DF2 and RPBE are such single points on r²SCAN+rVV10's structures, and not those methods' own minima or saddles. RPBE has no dispersion term, so can put a state that dispersion binds, as it does a large adsorbed molecule, far too high.", "search": "Paths were searched with the potential PET-MAD (PET-MAD-S 1.6, learned from r²SCAN without spin), with D3(BJ) added. From 2 choices of reacting atoms it relaxed 97 poses with the bonds half made, tried to climb from 4 of them to saddles, and drove the bonds from 10 other starts, and found 12 paths, repeats included. 2 of the lowest paths were then tried in DFT. The record gives one that runs downhill from the gas if there is one, and otherwise the lowest, preferring those without side reactions. Each saddle has a negative curvature in DFT, and was followed down on both sides. A lower path, or another reaction altogether, may exist. Any barrier between the gas and the path's start wasn't searched for in DFT.", "zero_point_terms": "They are harmonic, from the vibrations of 12 atoms at and around the reacting bonds, with all the others held. Each is for r²SCAN+rVV10's own states, and needn't suit a method whose value is between others."}, "known_errors": ["This sort of step missed our check against measurements. Against 3 measured activation energies of hydrides' and HCl's sticking on Si(001) and Ge(001), with zero-point terms added and the lowest of our mechanisms for each, r²SCAN+rVV10 was off by 0.33 eV on average (98% of their mean size), and too low in each. On the same structures the error was 0.26 eV (77%) in HSE06-D3(BJ), 0.21 eV (62%) in rev-vdW-DF2, 0.19 eV (57%) in RPBE. An apparent activation energy of sticking is only a rough measure of the saddle's energy from the gas.", "In 94 random steps of this kind, a second search with two to four times the tries found a path more than 0.1 eV lower, or one with no barrier, in 6, where barriers averaged 1.0 eV. Six slower ones hadn't ended, and neither search can find a mechanism that wasn't among its routes.", "On our structures, mostly of non-metals, VASP's single points repeated 133 of r²SCAN+rVV10's barriers to 0.008 eV on average (1% of their mean size), and 159 reaction energies to 0.012 eV (1%). A finer k-mesh moved such values by under 0.01 eV on average (under 1%), and by 0.17 eV at most.", "Energies are electronic ones, extrapolated to no smearing, with no zero-point, thermal or entropy terms and no spin–orbit coupling. They hold for this slab and coverage, and the slab's size wasn't varied for this case."], "reacting_bonds": {"site_and_mechanism": "GeH₃ goes to a surface Si atom and H to the other", "bonds_to_form": ["Ge89–Si5", "H90–Si1"], "bonds_to_break": ["Ge89–H90"]}, "outcome": "One saddle was found on the path.", "values": [{"quantity": "barrier", "definition": "The energy of the saddle less that of the adsorbed complex. The path itself starts 0.05 eV above the latter, and no barrier between those two was calculated. In rev-vdW-DF2 and RPBE, another of the path's saddles or minima gives a larger value, which is the one given.", "eV": {"r²SCAN+rVV10": 0.13, "HSE06-D3(BJ)": 0.17, "rev-vdW-DF2": 0.1, "RPBE": 0.12}, "agreement": "The slab's 3 methods with dispersion span 0.07 eV, or 54% of r²SCAN+rVV10's value.", "zero_point_term_to_add_eV": {"r²SCAN+rVV10": -0.03}}, {"quantity": "saddle's energy from the gas", "definition": "The energy of the saddle less that of the reactants apart. It's negative where the saddle lies below the gas's level.", "eV": {"r²SCAN+rVV10": -0.07, "HSE06-D3(BJ)": -0.15, "rev-vdW-DF2": -0.31, "RPBE": 0.14}, "agreement": "The slab's 3 methods with dispersion agree on the sign, and span 0.24 eV. RPBE, without dispersion, has the opposite sign to r²SCAN+rVV10.", "zero_point_term_to_add_eV": {"r²SCAN+rVV10": -0.02}}, {"quantity": "reverse barrier", "definition": "The energy of the saddle less that of the path's end.", "eV": {"r²SCAN+rVV10": 2.56, "HSE06-D3(BJ)": 2.61, "rev-vdW-DF2": 2.33, "RPBE": 2.31}, "agreement": "The slab's 3 methods with dispersion span 0.28 eV, or 11% of r²SCAN+rVV10's value.", "zero_point_term_to_add_eV": {"r²SCAN+rVV10": -0.07}}, {"quantity": "adsorption energy", "definition": "The energy of the adsorbed complex less that of the reactants apart. It's negative where the gas binds, before it reacts. Only places near the reacting sites were searched.", "eV": {"r²SCAN+rVV10": -0.21, "HSE06-D3(BJ)": -0.33, "rev-vdW-DF2": -0.23, "RPBE": 0.11}, "agreement": "The slab's 3 methods with dispersion agree on the sign, and span 0.12 eV, or 57% of r²SCAN+rVV10's value. RPBE, without dispersion, has the opposite sign to r²SCAN+rVV10.", "zero_point_term_to_add_eV": {"r²SCAN+rVV10": 0.01}}, {"quantity": "reaction energy", "definition": "The energy of the path's end less that of the reactants apart. It's negative where the step releases energy. The product is the minimum in which this path ends, and may not be the lowest.", "eV": {"r²SCAN+rVV10": -2.63, "HSE06-D3(BJ)": -2.77, "rev-vdW-DF2": -2.64, "RPBE": -2.17}, "agreement": "The slab's 3 methods with dispersion agree on the sign, and span 0.14 eV, or 5% of r²SCAN+rVV10's value. RPBE, without dispersion, has the same sign as r²SCAN+rVV10.", "zero_point_term_to_add_eV": {"r²SCAN+rVV10": 0.05}}], "rate_constants": {"about": "log₁₀ of rates in s⁻¹ over one saddle at one site, by harmonic transition-state theory. Each takes its method's energies, and r²SCAN+rVV10's quantum vibrations of the atoms that the zero-point terms cover, with those under 50 cm⁻¹ raised to that. The spread is that of the methods with dispersion. It isn't the whole error, since tunnelling, other paths, anharmonic motion and the other atoms' entropy are left out. None is given where a barrier is too low for the theory, or from a molecule that the method binds by under 3kT. They haven't been checked against measurements, and aren't rates of growth or etching.", "tables": [{"of": "From the gas over the saddle. It's for a free site and an ideal gas at 1 Torr, and holds while adsorbed molecules mostly desorb again. None is given where they would mostly fill the site.", "rates": [{"celsius": 400, "log10_per_second": {"r²SCAN+rVV10": 3.1, "HSE06-D3(BJ)": 3.7, "rev-vdW-DF2": null, "RPBE": 1.5}}, {"celsius": 600, "log10_per_second": {"r²SCAN+rVV10": 3.1, "HSE06-D3(BJ)": 3.6, "rev-vdW-DF2": 4.5, "RPBE": 1.9}, "spread_in_decades": 1.4}, {"celsius": 800, "log10_per_second": {"r²SCAN+rVV10": 3.1, "HSE06-D3(BJ)": 3.5, "rev-vdW-DF2": 4.3, "RPBE": 2.1}, "spread_in_decades": 1.2}, {"celsius": 1000, "log10_per_second": {"r²SCAN+rVV10": 3.2, "HSE06-D3(BJ)": 3.5, "rev-vdW-DF2": 4.2, "RPBE": 2.4}, "spread_in_decades": 1.0}]}, {"of": "From the adsorbed complex over the saddle. The molecule can desorb instead, so this doesn't rank gases by how readily they react. In rev-vdW-DF2 and RPBE another saddle or minimum gives a larger rise, so there the step is probably slower.", "rates": [{"celsius": 400, "log10_per_second": {"r²SCAN+rVV10": 10.6, "HSE06-D3(BJ)": 10.3, "rev-vdW-DF2": null, "RPBE": null}}, {"celsius": 600, "log10_per_second": {"r²SCAN+rVV10": null, "HSE06-D3(BJ)": 10.5, "rev-vdW-DF2": null, "RPBE": null}}, {"celsius": 800, "log10_per_second": {"r²SCAN+rVV10": null, "HSE06-D3(BJ)": 10.6, "rev-vdW-DF2": null, "RPBE": null}}]}, {"of": "Backwards from the path's end over the saddle.", "rates": [{"celsius": 400, "log10_per_second": {"r²SCAN+rVV10": -6.2, "HSE06-D3(BJ)": -6.6, "rev-vdW-DF2": -4.5, "RPBE": -4.3}, "spread_in_decades": 2.1}, {"celsius": 600, "log10_per_second": {"r²SCAN+rVV10": -1.9, "HSE06-D3(BJ)": -2.2, "rev-vdW-DF2": -0.6, "RPBE": -0.5}, "spread_in_decades": 1.6}, {"celsius": 800, "log10_per_second": {"r²SCAN+rVV10": 0.8, "HSE06-D3(BJ)": 0.6, "rev-vdW-DF2": 1.9, "RPBE": 2.0}, "spread_in_decades": 1.3}, {"celsius": 1000, "log10_per_second": {"r²SCAN+rVV10": 2.7, "HSE06-D3(BJ)": 2.5, "rev-vdW-DF2": 3.6, "RPBE": 3.7}, "spread_in_decades": 1.1}]}]}, "notes": ["HSE06-D3(BJ)'s values are less sure, since the program warned of the path's start and the saddle (dispersion reference change)."], "states": {"about": "All of these are r²SCAN+rVV10's, unless a key names another method. An atom's number is its place in the cell, and a bonded neighbour is any atom within about 1.3 times the sum of the covalent radii, which at a saddle can be a mere contact. Energies count from the surface before the step, with any arriving gas far away. An imaginary wavenumber is from DFT's curvature along a direction that the optimiser's model gave, so its size is a lower limit. Stiff vibrations are the harmonic ones above 1300 cm⁻¹, of the atoms around the reacting bonds alone. Bader's charges are left out where their basins were doubtful, and on a slab with covalent bonds between like atoms, where their signs can mislead. Löwdin's are on another scale, and are too positive by the electrons that their orbitals miss, as their mean shows. Atoms' moments are Hirshfeld's. A slab's gap and edges are those of the whole thin slab at its k-points, surface states and underside included, so they aren't the material's own. Those points omit Γ, so they can overstate even the slab's gap, and serve only to compare states. Where a molecule has no bound empty level, its LUMO is a state of its box. The dipole is the whole cell's, and is positive where its positive end is on top.", "in_order": [{"state": "the surface before the step", "is": "a minimum", "bonded_neighbours_Å": {"Si1": "Si10 2.33, Si14 2.33, Si13 2.33", "Si5": "Si18 2.33, Si14 2.33, Si17 2.33"}, "loewdin_charges_e": {"Si1": 0.03, "Si5": 0.03, "mean of all atoms": 0.04}, "moments_muB": {"cell": 0.0, "Si1": -0.58, "Si5": 0.58}, "gap_eV": {"r²SCAN+rVV10": 1.05, "HSE06-D3(BJ)": 1.42}, "band_edges_from_the_vacuum_eV": {"r²SCAN+rVV10": {"highest_filled": -5.02, "lowest_empty": -3.98}, "HSE06-D3(BJ)": {"highest_filled": -5.24, "lowest_empty": -3.82}}, "dipole_e_Å": -0.02}, {"state": "the arriving gas", "is": "a molecule of GeH₄", "lengths_Å": {"Ge89–H90": 1.52}, "stiff_vibrations_per_cm": [2165, 2175, 2176, 2176], "bonded_neighbours_Å": {"Ge89": "H90 1.52, H93 1.52, H92 1.52, H91 1.52", "H90": "Ge89 1.52"}, "loewdin_charges_e": {"Ge89": 0.39, "H90": -0.04, "mean of all atoms": 0.04}, "homo_lumo_gap_eV": {"r²SCAN+rVV10": 8.5, "HSE06-D3(BJ)": 8.66}}, {"state": "the adsorbed complex", "is": "a minimum off the path, the lowest that was found with the gas whole, which may lie at another site", "energy_eV": -0.21, "lengths_Å": {"Ge89–H90": 1.53, "Ge89–Si5": 3.63, "H90–Si1": 2.92}, "stiff_vibrations_per_cm": [2089, 2139, 2158, 2165], "bonded_neighbours_Å": {"Si1": "Si14 2.32, Si10 2.33, Si13 2.33", "Si5": "Si18 2.32, Si14 2.32, Si17 2.33", "Ge89": "H93 1.52, H91 1.52, H92 1.52, H90 1.53", "H90": "Ge89 1.53"}, "loewdin_charges_e": {"Si1": 0.03, "Si5": 0.03, "Ge89": 0.36, "H90": -0.06, "mean of all atoms": 0.04}, "moments_muB": {"cell": 0.0, "Si1": -0.55, "Si5": 0.52}, "gap_eV": {"r²SCAN+rVV10": 1.06, "HSE06-D3(BJ)": 1.43}, "dipole_e_Å": 0.01}, {"state": "the path's start", "is": "a minimum", "energy_eV": -0.16, "lengths_Å": {"Ge89–Si5": 4.27, "H90–Si1": 1.78, "Ge89–H90": 1.6}, "stiff_vibrations_per_cm": [1825, 2171, 2208, 2224], "bonded_neighbours_Å": {"Si1": "H90 1.78, Si14 2.33, Si10 2.34, Si13 2.34", "Si5": "Si14 2.36, Si17 2.37, Si18 2.37", "Ge89": "H91 1.51, H93 1.51, H92 1.52, H90 1.60", "H90": "Ge89 1.60, Si1 1.78"}, "loewdin_charges_e": {"Si1": 0.26, "Si5": -0.24, "Ge89": 0.52, "H90": -0.1, "mean of all atoms": 0.04}, "gap_eV": {"r²SCAN+rVV10": 0.76, "HSE06-D3(BJ)": 1.14}, "dipole_e_Å": 0.35}, {"state": "the saddle", "is": "a saddle", "energy_eV": -0.07, "lengths_Å": {"Ge89–Si5": 3.44, "H90–Si1": 1.76, "Ge89–H90": 1.69}, "angles_deg": {"H90–Ge89–Si5": 67, "Ge89–H90–Si1": 176}, "imaginary_wavenumber_per_cm": 60, "stiff_vibrations_per_cm": [1432, 2114, 2175, 2205], "bonded_neighbours_Å": {"Si1": "H90 1.76, Si14 2.32, Si13 2.34, Si10 2.35", "Si5": "Si14 2.33, Si17 2.36, Si18 2.37", "Ge89": "H91 1.51, H93 1.51, H92 1.53, H90 1.69", "H90": "Ge89 1.69, Si1 1.76"}, "loewdin_charges_e": {"Si1": 0.2, "Si5": -0.17, "Ge89": 0.43, "H90": -0.09, "mean of all atoms": 0.04}, "gap_eV": {"r²SCAN+rVV10": 0.84, "HSE06-D3(BJ)": 1.15}, "dipole_e_Å": 0.16}, {"state": "the path's end", "is": "a minimum", "energy_eV": -2.63, "lengths_Å": {"Ge89–Si5": 2.38, "H90–Si1": 1.49, "Ge89–H90": 3.94}, "stiff_vibrations_per_cm": [2122, 2135, 2136, 2151], "bonded_neighbours_Å": {"Si1": "H90 1.49, Si10 2.35, Si13 2.35, Si14 2.35", "Si5": "Si18 2.35, Si14 2.35, Si17 2.35, Ge89 2.38", "Ge89": "H93 1.53, H91 1.53, H92 1.53, Si5 2.38", "H90": "Si1 1.49"}, "loewdin_charges_e": {"Si1": 0.15, "Si5": 0.05, "Ge89": 0.24, "H90": -0.05, "mean of all atoms": 0.04}, "gap_eV": {"r²SCAN+rVV10": 1.26, "HSE06-D3(BJ)": 1.68}, "dipole_e_Å": 0.0}]}, "structures": {"about": "Positions in Å of the reacting groups and the atoms that hold them, with the vacuum along +z. The slab is periodic in its plane, so two bonded atoms may be printed a cell apart. The minima and saddles are r²SCAN+rVV10's.", "the path's start": "Si1 0.06 2.24 17.31; Si5 1.92 5.55 18.05; Si10 0.00 -0.06 16.88; Si13 -1.95 3.36 16.88; Si14 1.99 3.48 16.91; Si17 0.11 6.60 16.94; Si18 3.75 6.59 16.95; Ge89 0.21 2.62 20.64; H90 0.05 2.24 19.09; H91 -0.57 3.90 20.83; H92 -0.41 1.42 21.32; H93 1.70 2.75 20.87", "the saddle": "Si1 0.07 2.28 17.41; Si5 1.90 5.47 17.90; Si10 0.00 -0.03 16.95; Si13 -1.94 3.35 16.88; Si14 2.00 3.42 16.81; Si17 0.07 6.60 16.93; Si18 3.77 6.60 16.98; Ge89 0.64 3.64 20.52; H90 0.33 2.93 19.03; H91 0.04 5.00 20.80; H92 -0.18 2.57 21.25; H93 2.11 3.49 20.88", "the path's end": "Si1 0.00 2.22 17.67; Si5 1.93 5.55 17.67; Si10 0.00 0.00 16.90; Si13 -1.92 3.33 16.91; Si14 1.92 3.33 16.90; Si17 0.00 6.66 16.90; Si18 3.85 6.66 16.90; Ge89 1.92 5.52 20.05; H90 0.00 2.19 19.16; H91 1.64 6.91 20.61; H92 0.83 4.57 20.54; H93 3.26 5.03 20.58"}, "run_times": ["relaxations with the learned potential PET-MAD and D3(BJ) (88 atoms): 55 s on 8 vCPUs (AMD EPYC).", "r²SCAN+rVV10 relaxation in our DFT code, with the learned potential PET-MAD choosing the steps, 7 runs (88 to 93 atoms): 64 to 323 s each on 16 vCPUs (AMD EPYC, Intel Xeon).", "r²SCAN+rVV10 single point in our DFT code, with a search for lower electronic states, 10 runs (88 to 93 atoms): 147 to 295 s each on 16 vCPUs (AMD EPYC, Intel Xeon, Intel Xeon 6975P-C).", "search for the step's paths with the learned potential PET-MAD and D3(BJ) (93 atoms): 538 s on 16 vCPUs (Intel Xeon).", "r²SCAN+rVV10 relaxation of a molecule in our DFT code, with the learned potential PET-MAD choosing the steps (5 atoms): 18 s on 8 vCPUs (AMD EPYC).", "r²SCAN+rVV10 single point of a molecule in our DFT code, with a search for lower electronic states (5 atoms): 19 s on 8 vCPUs (AMD EPYC).", "r²SCAN+rVV10 search for saddles and their ends in our DFT code, with the learned potential PET-MAD choosing the steps (93 atoms): 2,408 s on 16 vCPUs (Intel Xeon).", "rev-vdW-DF2 single point of a molecule in our DFT code, with a search for lower electronic states (5 atoms): 11 s on 8 vCPUs (AMD EPYC).", "RPBE single point of a molecule in our DFT code, with a search for lower electronic states (5 atoms): 6 s on 8 vCPUs (AMD EPYC).", "HSE06-D3(BJ) single point of a molecule in our DFT code, with a search for lower electronic states (5 atoms): 16 s on 8 vCPUs (AMD EPYC).", "rev-vdW-DF2 single point in our DFT code, with a search for lower electronic states (88 atoms): 106 s on 16 vCPUs (AMD EPYC).", "RPBE single point in our DFT code, with a search for lower electronic states (88 atoms): 96 s on 16 vCPUs (AMD EPYC).", "HSE06-D3(BJ) single point in our DFT code, with a search for lower electronic states (88 atoms): 16 s on one H200.", "rev-vdW-DF2 single points on 4 structures in our DFT code, with a search for lower electronic states (93 atoms): 566 s on 16 vCPUs (AMD EPYC).", "RPBE single points on 4 structures in our DFT code, with a search for lower electronic states (93 atoms): 447 s on 16 vCPUs (AMD EPYC).", "HSE06-D3(BJ) single points on 4 structures in our DFT code, with a search for lower electronic states (93 atoms): 66 s on one H100.", "r²SCAN+rVV10 force constants by finite differences in our DFT code, 5 runs (88 to 93 atoms): 811 to 4,070 s each on 16 vCPUs (AMD EPYC, AMD EPYC 9755, Intel Xeon).", "r²SCAN+rVV10 force constants by finite differences in our DFT code (5 atoms): 53 s on 8 vCPUs (AMD EPYC)."]}